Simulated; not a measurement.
{"formula": "GdAuOS", "space_group": "P222_1", "property": "magnetic ordering temperature, exchange couplings and magnons", "method": {"name": "r²SCAN fit to collinear orders' energies, with a classical Monte Carlo", "program": "The DFT code and UppASD 6.0.2", "known_error": "Our tests had too few crystals with such spins to give its error."}, "notes": ["These values belong to the calculated collinear order, which may well not be the real one, and another order would have others.", "The couplings are from the energies of collinear orders, with the relaxed crystal held. 15 runs were made, in cells of up to 32 atoms. The k-meshes have 16 to 36 points.", "The Curie–Weiss temperature is much rougher than an ordering temperature, and can have the wrong sign where couplings compete.", "A coupling's neighbours are the number of such pairs that an atom of its first site has, on average.", "With the same couplings, quantum spins S would have mean-field and Curie–Weiss temperatures (S + 1)/S times as large as these classical ones.", "The model leaves out the spins' dipolar energy, which matters where they order at a few kelvin.", "An element's sites are numbered as they come in the structure.", "The values leave out spin–orbit coupling.", "The remaining notes are on the crystal's structure and ground state.", "The gap in r²SCAN is typically 20 to 30% too narrow, by our tests.", "r²SCAN can choose the wrong magnetic order, or give one to a crystal that really has none."], "caution": "Some of these results are doubtful; see the notes after them.", "structure": {"cell": {"a": 5.689, "b": 10.81, "c": 5.686}, "sites": [["Gd", "2c", 0, 0.3987, 0.25], ["Gd", "2d", 0.5, 0.6015, 0.25], ["Au", "2a", 0.6886, 0, 0], ["Au", "2c", 0, 0.7806, 0.25], ["O", "2b", 0.2518, 0.5, 0], ["O", "2b", 0.7517, 0.5, 0], ["S", "4e", 0.2909, 0.2111, 0.4647]], "relaxed_in": "r²SCAN", "starting_structure": "a calculated one from the Open Quantum Materials Database"}, "values": {"neel_temperature_K": 4.5, "mean_field_temperature_K": 15, "curie_weiss_temperature_K": -25, "model_keeps_the_order": true, "magnon_bandwidth_meV": 1.2, "fastest_magnon_speed_km_per_s": 0.32, "mean_spins_with_what_they_induce_μB": {"Gd2": 7.0, "Gd1": 7.0}, "chief_couplings": [{"pair": "Gd1–Gd1", "distance_Å": 3.59, "neighbours": 2, "spins": "opposed", "J_meV": -1.29}, {"pair": "Gd1–Gd1", "distance_Å": 5.69, "neighbours": 2, "spins": "parallel", "J_meV": 0.02}, {"pair": "Gd2–Gd2", "distance_Å": 3.59, "neighbours": 2, "spins": "opposed", "J_meV": -1.25}, {"pair": "Gd2–Gd2", "distance_Å": 5.69, "neighbours": 2, "spins": "parallel", "J_meV": 0.02}, {"pair": "Gd2–Gd1", "distance_Å": 3.59, "neighbours": 2, "spins": "opposed", "J_meV": -1.27}, {"pair": "Gd2–Gd1", "distance_Å": 4.02, "neighbours": 2, "spins": "parallel", "J_meV": -0.47}, {"pair": "Gd2–Gd1", "distance_Å": 4.02, "neighbours": 2, "spins": "parallel", "J_meV": -0.21}]}, "ground_state": {"method": "r²SCAN", "program": "dft", "energy_above_hull_meV_per_atom": 84, "magnetic_order": "antiferromagnetic"}, "notes_on_the_results": {"notes": ["They are fitted to E = −Σ J e·e over pairs of unit vectors, so a positive J favours parallel spins. There are 8 couplings, out to 9.1 Å, which take in those of longer bonds. Of the couplings, 1 is too small to tell from none, and taken as none. The fit has no separate term for 6 bonds within that reach, the shortest at 5.69 Å, so their couplings are either missing or taken in by others. The fit misses the energies by 0.01 meV per spin, where those energies span 5.1 meV per spin.", "All of one atom's couplings add up to: Gd2 +3.73, Gd1 +3.81 meV. In such a sum each counts as positive where it favours this order. In the model, parallel spins lie 5.1 meV per spin above this order, with the structure held.", "In the model this order is stable against every small turn, so no spiral, canting or other order lies lower.", "In one direction its order has next to no stiffness, since its layers or chains are hardly coupled or since couplings cancel, and a lone layer or chain of such spins never quite orders. So the Monte Carlo's figure is only an estimate: the temperature at which the order spreads across the finite sample that was simulated, or across one of its layers. Whether and where the real crystal orders would depend on its anisotropy and on quantum fluctuations, which are left out.", "The magnons are from linear spin-wave theory without anisotropy. The long waves' speed in the slowest direction couldn't be settled.", "The remaining notes are on the crystal's structure and ground state.", "The crystal's relaxation began in space group P2_1 with 16 atoms in the primitive cell, and ended within 0.03 Å of the higher symmetry of space group P222_1."]}, "run_times": {"this_property": ["r²SCAN single point, 13 runs (spin-polarised): from 18 s (16 atoms, 36 k-points) to 1.7 min (32 atoms, 18 k-points) on 16 vCPUs (Intel Xeon), summing to 9.1 min.", "r²SCAN single point, 2 runs (16 atoms, 36 k-points, spin-polarised): 51 to 58 s each on 4 vCPUs (Intel Xeon).", "UppASD, classical Heisenberg Monte Carlo temperature scan with the model's ground state and spin waves (4 spins and 20 couplings per cell, supercells of some thousands of spins): 36 s on 16 vCPUs (AMD EPYC).", "Together these used 2.7 vCPU-hours."]}}